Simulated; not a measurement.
{"formula": "Tl2TeI2Br4", "space_group": "I4/m", "property": "orbital make-up of the electronic states", "method": {"name": "r²SCAN+rVV10, with Löwdin's projections of the states", "program": "our DFT code", "known_error": "In our tests on 61 crystals, our DFT code and VASP agreed within 0.05 eV on a centre and 1 point on a share nine times in ten, but another choice of orbitals often changes a share by 10 to 60% of itself, and typically moves a centre by 0.1 eV, or by 0.3 for an early metal's d and 0.7 for a metal's p."}, "notes": ["Our DFT code projects the states on free atoms' orbitals, made orthogonal by Löwdin's method, and our own script averages over energy, so counts and shares are approximate.", "A shell's centre is the mean energy of the middle 80% of its filled states, over all its element's atoms, and its marks are the means around their 10% and 90% points. Its count includes its share of the bonds, so a formally empty shell has one too.", "Energies are from the valence-band top, and states are counted down to −17 eV. A shell may have gaps between its marks, so its centre is a mean and needn't be a level. Weight in a distant band can pull a mark far out, and the centre too.", "The shares of the highest filled and the lowest empty state are means over any states that are degenerate with them. Those within 0.3 eV can differ, since a flatter band nearby can outweigh that state.", "The rest of the states lies in shells that aren't named, such as most elements' outer s, or in no orbital, as between the atoms.", "These states are calculated without spin–orbit coupling, which would split Br 4p, I 5p, Te 5p and Tl 6p.", "The remaining notes are on the crystal's structure and ground state.", "Without spin–orbit coupling, the gap in r²SCAN+rVV10 of a halide of Tl or Pb is typically about 10% too narrow."], "values": {"filled_shells": {"Tl 6s": {"electrons_per_atom": 2.0, "centre_eV": -3.88, "lower_mark_eV": -4.8, "upper_mark_eV": -0.9}, "Tl 6p": {"electrons_per_atom": 0.8, "centre_eV": null, "lower_mark_eV": null, "upper_mark_eV": -1.1}, "Te 5s": {"electrons_per_atom": 2.0, "centre_eV": -11.02, "lower_mark_eV": -15.1, "upper_mark_eV": -2.2}, "Te 5p": {"electrons_per_atom": 3.0, "centre_eV": null, "lower_mark_eV": null, "upper_mark_eV": -3.5}, "I 5p": {"electrons_per_atom": 5.1, "centre_eV": -1.51, "lower_mark_eV": -4.0, "upper_mark_eV": -0.5}, "Br 4p": {"electrons_per_atom": 5.3, "centre_eV": -1.83, "lower_mark_eV": -4.3, "upper_mark_eV": -0.7}}, "shares_within_0.3_eV_of_the_valence_band_top_percent": {"Br 4p": 47, "I 5p": 37, "Te 5s": 11, "Tl 6s": 3, "Tl 6p": 1, "the rest": 1}, "shares_within_0.3_eV_of_the_conduction_band_bottom_percent": {"Te 5p": 46, "I 5p": 34, "Br 4p": 11, "Tl 6p": 3, "the rest": 6}, "shares_of_the_highest_filled_state_percent": {"Br 4p": 44, "I 5p": 41, "Te 5s": 14, "Tl 6p": 1, "the rest": 1}, "shares_of_the_lowest_empty_state_percent": {"Te 5p": 49, "I 5p": 25, "Br 4p": 17, "Tl 6p": 2, "the rest": 8}}, "structure": {"cell": {"a": 7.349, "c": 11.533}, "sites": [["Tl", "4d", 0, 0.5, 0.25], ["Te", "2a", 0, 0, 0], ["I", "4e", 0, 0, 0.2553], ["Br", "8h", 0.1905, 0.3158, 0]], "relaxed_in": "r²SCAN+rVV10", "starting_structure": "a calculated one, made by putting other elements into a structure from the Materials Project or the Crystallography Open Database and relaxing it with the learned potential PET-OMat"}, "ground_state": {"method": "r²SCAN+rVV10", "program": "our DFT code", "energy_above_hull_meV_per_atom": 5, "magnetic_order": "none"}, "notes_on_the_results": {"notes": ["Part of Tl 6p lies far down, among the s bands, which pull its lower mark down to −13.9 eV, and can pull its centre too, which comes out at −3.96 eV, so neither is given as a value.", "Part of Te 5p lies far down, among the s bands, which pull its lower mark down to −10.9 eV, and can pull its centre too, which comes out at −4.80 eV, so neither is given as a value."]}, "run_times": {"this_property": ["Our DFT code, r²SCAN+rVV10 single point with density of states (9 atoms, 5×5×5 k-mesh, 10×10×10 k-mesh for the density of states): 30 s on 16 vCPUs (Intel Xeon)."]}}